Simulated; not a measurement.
{"film": "amorphous Ga₂O₃", "defect": "one H in an oxygen vacancy", "series": "Single H atoms in oxygen vacancies in amorphous Ga₂O₃, from site to site", "method": "Plane-wave PAW DFT in our DFT code, at the one k-point (¼, ¼, ¼) and at the film's own fixed lattice. r²SCAN found the structures, with the middle of a smooth cutoff at 330 eV in the searches and then at 540 eV. HSE06, DD-PBE0 and HISS are single points at those structures, at 510 eV. DD-PBE0 has 1/ε∞ = 0.307 of exact exchange, by the film's calculated ε∞, and HISS is a double range-separated hybrid. An even number of electrons was relaxed without spin, and then tested for a lower magnetic state in r²SCAN, but in the hybrids only at saddles with a narrow gap. \"HSE06, relaxed\" is no single point, but has each structure converged again in HSE06. At each charge DFT relaxed starting structures about the site, and for a full shell that stayed there a learned potential proposed more. The lowest form at the site was taken, which needn't be the lowest in the cell. Where hops were searched, it then settled, step by step, into any lower minimum that it reaches with its electrons kept, either over less than 0.2 eV or, if that minimum is no hop away, by a way no higher than its lowest hop. Values are for the settled form unless they say otherwise. Only forms with the H on metal were searched, and a hydroxyl beside trapped electrons may lie lower. Further electrons count as the defect's if a metal within 4.2 Å of the H has a good share of them, so their trap may be a new bond beside it. Some starts at −1 moved metals or an O by 1 to 3 Å to make room for one, and how fast such a form arises is unknown. The learned potential followed up only the first round of those starts, and only where that gave a new or lower form. A formation energy has the Fermi level at the conduction edge, counts O from ½O₂ and H from ½H₂ at rest, and has Kumagai and Oba's correction for a charge's images. A level (q/q′) is the Fermi level at which those charges tie. Levels are counted from the same method's conduction edge in the perfect cell, with its atoms at rest, so a negative one is in the gap and a positive one in the band. That edge is at Γ, from a 2×2×2 mesh. Electrons that spread over more than a quarter of the atoms are the band's, and give no value. Atoms' shares and charges, lengths and harmonic wavenumbers are r²SCAN's. A free energy adds the ideal gas and three modes for each atom that comes or goes, and no other change in the film's vibrations or edges. To see whether the glass itself had relaxed, each full shell's form was undone, with any missing O put back in the best of up to 25 holes. A form one hop away wasn't, and may include such a gain. It's the end of one of the lowest few hops, and others may end lower. In, Ga and Zn count as bonded to O within 2.65, 2.35 and 2.5 Å, and to H within 2.45, 2.2 and 2.25. A bond to O is broken or made if it passes that by 0.15 Å on both sides. Coordinates are in Å from the O, the vacant site, the H or the middle of two H.", "film's_making": "The film is modelled by 8 cubic, periodic and stoichiometric cells of 180 atoms, with no surface and no hydrogen of their own. A learned potential cooled each from a melt, at 10 K/ps from 1,900 to 700 K, at no pressure. r²SCAN relaxed the cells to zero pressure, though a cube keeps a shear stress of about 1 GPa, and aged them: it put a vacancy (neutral, and +2) or a proton at each O, or a hydride beside each metal atom, relaxed, undid that and relaxed again, and kept any form that was over 0.04 eV lower with no O–O or metal–metal bond. A wider search can still find lower ones. A sputtered or ALD film isn't made so, and its structure may differ.", "known_errors": "At 34 sites r²SCAN's search was repeated with twice the effort and another seed. Of their 60 forms, 49 kept their energy within 0.05 eV. Seven came out lower, by up to 0.4 eV (about 30% of r²SCAN's gap), and four higher, by up to 0.75. Forms in five compositions were relaxed again in cells eight times as large, in r²SCAN at the lower cutoff and with no new search. Some bare vacancies then gave their electrons to the band, and fell by 0.4 to 1.5 eV (30% of r²SCAN's gap or more), so the small cell can hold forms that a film wouldn't. They were all three neutral ones whose filled level lay within 0.3 eV of the conduction edge, three of 13 from there to 0.7, and seven of nine at +1 within 0.6, but none of 13 deeper forms. With electrons kept at the defect, 39 levels moved by 0.05 eV (root mean square; 4% of that gap), and 81 formation energies by 0.06, but 20 others, in which more than five atoms move over 0.5 Å, by 0.18 (15%). At the same structures, 16 r²SCAN levels differed in VASP by 0.04 eV, and 40 formation energies by 0.07 (root mean squares; 3 and 5% of the gap). From each method's conduction edge, 29 levels lay on average 0.57 eV higher in r²SCAN than in the RPA with G₀W₀'s edge, and 0.40 higher in HSE06 (19 and 14% of G₀W₀'s gap). DD-PBE0's and HISS's differed from the RPA's by 2 and 5% of it (root mean squares), though their gaps are 17% wider. Those tests were made before starts that rearrange the film were added at −1. With about twice the starts, that form's energy then stayed within 0.05 eV at 11 of 16 sites, fell at two, by up to 0.7 eV (about half of r²SCAN's gap), and rose at three, by up to 0.5. In cells eight times as large, 20 forms with two electrons trapped beside one H were relaxed again too. Five of the nine whose filled level lay over r²SCAN's conduction edge or within 0.3 eV of it gave them to the band, but none of 11 deeper ones. With their electrons kept, their levels moved by 0.05 eV (root mean square; 3% of r²SCAN's gap). ", "lab_check": "We found no measured thermodynamic level or formation energy of this defect in an amorphous film, so those and their trends with composition are unchecked. In crystalline ZnO, r²SCAN makes H on an O site a shallow donor, as is observed. Five of hydrogen's harmonic wavenumbers in crystalline ZnO and In₂O₃ were 5.3% from measured ones in r²SCAN (root mean square, with the stretches' anharmonicity taken out), which just misses our bar of 5%. This defect's two were 8% low and 5% high. HSE06's gap of amorphous InGaZnO₄ is 21% under measured ones, and DD-PBE0's and HISS's are 8 to 9% over.", "cell": {"atoms": "Ga72 O108", "side_Å": 12.88, "film's_density_g/cm³": 5.26}, "site": "cell 2, site 114 (Ga4), an O that was chosen at random, apart from its cell's others", "that_O_in_the_perfect_film": {"its_metals_(and_how_many_O_each_has)": "Ga at 1.83 Å (4 O), Ga at 2.00 Å (6 O), Ga at 2.06 Å (5 O), Ga at 2.13 Å (5 O)", "Bader_charge_e": -1.34, "electron's_potential_energy_over_the_mean_at_O_eV": -0.11, "atoms_within_3.5_Å_xyz": "O 0.00 0.00 0.00; Ga -1.79 -0.40 0.01; Ga 1.17 -1.46 -0.69; Ga 0.57 1.46 -1.33; Ga 1.47 0.82 1.30; O 2.46 -0.46 0.27; O 1.07 -0.22 -2.28; O 0.97 2.36 0.38; O -0.38 -2.54 -0.99; O 0.79 -0.18 2.71; O -2.02 -1.96 0.96; O -2.65 0.72 1.21; O -0.91 2.36 -1.72; O -2.78 0.01 -1.48; O 1.24 -2.77 1.11; Ga -0.59 -3.20 0.79"}, "cell's_gap_eV": {"r²SCAN": 2.5, "HSE06": 3.67, "HISS": 4.73, "HSE06, relaxed": 3.7}, "calculated_static_permittivity_in_the_correction": 11.1, "charges": [{"charge": "+1", "starting_structures": "27", "hydrogen_is": "H on metal", "hydrogen": [{"nearest_O_Å": 2.436, "its_metals": "Ga at 1.57 Å (3 O)", "Bader_charge_e": -0.46}], "from_the_chosen_site_Å": 0.29, "film's_change": {"furthest_move": "O by 0.30 Å"}, "atoms_within_3.5_Å_xyz": "H 0.00 0.00 0.00; Ga -1.53 -0.32 -0.09; Ga 1.49 -1.53 -0.77; O 1.16 -0.12 -2.14; Ga 0.89 1.67 -1.54; Ga 1.87 0.96 1.29; O 1.14 2.28 0.25; O -0.13 -2.43 -1.06; O 2.63 -0.38 0.19; O -1.82 -1.89 0.84; O -2.40 0.79 1.12; O 1.04 -0.08 2.56; O -2.54 0.10 -1.58; O -0.67 2.46 -1.80; Ga -0.37 -3.12 0.73; O 1.50 -2.68 0.97; Ga -1.57 1.61 2.65", "H's_wavenumbers_cm⁻¹": [1898, 818, 695], "formation_energy_eV": {"r²SCAN": 3.94, "HSE06": 4.04, "DD-PBE0": 4.62, "HISS": 4.63, "HSE06, relaxed": 4.06}, "of_which_the_images'_correction_in_r²SCAN_eV": 0.13, "to_add_for_a_free_energy_eV": {"for its H, against 0.05 bar of H₂": {"100 °C": 0.33, "250 °C": 0.45}, "note": "Those two gases can't be in equilibrium together. In H₂, water sets a far lower potential for O, which wasn't calculated."}}, {"charge": "0", "starting_structures": "11, of which 6 gave electrons to the conduction band", "hydrogen_is": "H on metal", "hydrogen": [{"nearest_O_Å": 2.474, "its_metals": "Ga at 1.56 Å (3 O), Ga at 2.17 Å (5 O)", "Bader_charge_e": -0.47}], "trapped_electrons": {"of_the_highest_filled_level": "Ga with 3 O has 39% (and gains 0.57 e)"}, "from_the_chosen_site_Å": 0.22, "film's_change": {"furthest_move": "Ga by 1.22 Å", "move_over_0.5_Å": "1 Ga and 3 O", "bonds_broken": "2 Ga–O", "bonds_made": "3 Ga–O"}, "trapped_electrons'_Kohn–Sham_level_eV": {"r²SCAN": -0.55, "HSE06": -1.12, "DD-PBE0": -2.23, "HISS": -1.74, "HSE06, relaxed": -1.15}, "formation_energy_eV": {"r²SCAN": 5.4, "HSE06": 5.31, "DD-PBE0": 5.4, "HISS": 5.69, "HSE06, relaxed": 5.31}}, {"charge": "−1", "starting_structures": "62, of which 26 gave electrons to the conduction band, 2 trapped their charge elsewhere in the film and 5 went to another place or bonding", "hydrogen_is": "H on metal", "hydrogen": [{"nearest_O_Å": 2.321, "its_metals": "Ga at 1.68 Å (2 O), Ga at 1.90 Å (4 O)", "Bader_charge_e": -0.5}], "trapped_electrons": {"of_the_highest_filled_level": "Ga with 2 O has 19% (and gains 0.86 e), Ga with 3 O has 16% (and gains 0.54 e)", "closest_of_those_metals": "Ga–Ga at 2.47 Å, against 3.19 in the perfect film"}, "from_the_chosen_site_Å": 0.98, "film's_change": {"furthest_move": "O by 3.73 Å", "move_over_0.5_Å": "5 O and 1 Ga", "bonds_broken": "4 Ga–O", "bonds_made": "7 Ga–O"}, "atoms_within_3.5_Å_xyz": "H 0.00 0.00 0.00; Ga 0.05 1.63 -0.42; Ga 1.05 -1.58 -0.02; O 1.22 -0.92 -1.75; Ga -1.97 -0.51 1.22; O -0.65 0.14 2.36; O 2.11 -0.64 1.17; Ga 1.19 0.67 2.27; O 0.69 2.23 1.27; O -0.42 -2.70 0.00; O -2.81 -0.13 -0.38; Ga -2.29 1.59 -1.23; O 1.60 2.39 -1.32; Ga 0.09 -1.49 -3.08", "H's_wavenumbers_cm⁻¹": [1508, 926, 802], "trapped_electrons'_Kohn–Sham_level_eV": {"r²SCAN": -1.81, "HSE06": -2.61, "DD-PBE0": -3.78, "HISS": -3.34, "HSE06, relaxed": -2.58}, "of_which_the_images'_correction_in_r²SCAN_eV": 0.09, "to_add_for_a_free_energy_eV": {"note": "Those two gases can't be in equilibrium together. In H₂, water sets a far lower potential for O, which wasn't calculated."}}], "level_(+1/−1)_from_the_conduction_edge_eV": {"r²SCAN": 0.61, "HSE06": 0.4, "DD-PBE0": -0.09, "HISS": 0.17, "HSE06, relaxed": 0.37}, "formation_energy_of_this_site's_vacancy_with_no_H,_before_any_settling_elsewhere,_by_charge_eV": {"+2": {"r²SCAN": 5.06, "HSE06": 5.41, "DD-PBE0": 6.61, "HISS": 6.61, "HSE06, relaxed": 5.46}, "0": {"r²SCAN": 4.29, "HSE06": 4.11, "DD-PBE0": 4.24, "HISS": 4.59, "HSE06, relaxed": 4.11}}, "energy_of_filling_it_from_H₂,_for_each_H,_with_electrons_at_the_conduction_edge_eV": {"from charge 0 to +1": {"r²SCAN": -0.36, "HSE06": -0.07, "DD-PBE0": 0.38, "HISS": 0.05, "HSE06, relaxed": -0.05}, "from charge +2 to +1": {"r²SCAN": -1.12, "HSE06": -1.38, "DD-PBE0": -1.99, "HISS": -1.98, "HSE06, relaxed": -1.4}}, "notes": ["At charge 0, in r²SCAN, the highest filled level lies over the conduction edge or within 0.6 eV of it, so in a larger cell the band may take its electrons.", "At charge −1, a start in which the vacancy or its H went to another place or bonding lay 0.5 eV lower in the search."], "note_on_the_runs": "A run of rough relaxations has up to four, with the time of all and the steps of the longest.", "run_times": ["rough r²SCAN relaxations of a search, in our DFT code, 14 runs (180 atoms): 33 to 369 s each on 8 vCPUs (AMD EPYC, Intel Xeon).", "relaxations with a learned potential, and not DFT, 2 runs (180 atoms): 8 s each on one shared H100.", "rough r²SCAN relaxations of a search, in our DFT code, 31 runs (180 atoms): 209 to 1,922 s each on 4 vCPUs (AMD EPYC, Intel Xeon).", "r²SCAN relaxation and single point, in our DFT code, 5 runs (180 atoms): 242 to 663 s each on 8 vCPUs (AMD EPYC, Intel Xeon).", "single points in HSE06, DD-PBE0, HISS, with the search for lower states, in our DFT code, 2 runs (180 atoms): 35 to 45 s each on one H200.", "HSE06 relaxation and single point, in our DFT code, 2 runs (180 atoms): 19 to 20 s each on one H200.", "r²SCAN force constants by finite differences, in our DFT code, 3 runs (180 atoms): 245 to 564 s each on 8 vCPUs (AMD EPYC, Intel Xeon).", "single points in HSE06, DD-PBE0, HISS, with the search for lower states, in our DFT code, 2 runs (180 atoms): 59 to 82 s each on one H100.", "HSE06 relaxation and single point, in our DFT code, 2 runs (180 atoms): 31 to 45 s each on one H100.", "the molecule O₂ in each method, in our DFT code (2 atoms): 46 s on one H200.", "the molecule H₂ in each method, in our DFT code (2 atoms): 47 s on one H200.", "single points in r²SCAN, HSE06, DD-PBE0, HISS, with the search for lower states, in our DFT code (180 atoms): 117 s on one H200.", "single points in HSE06, with the search for lower states, in our DFT code (180 atoms): 35 s on one H200."]}